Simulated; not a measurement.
{"formula": "C2H16N2Na4O16P4Zn", "space_group": "P-1", "property": "refractive index and optical absorption", "method": {"name": "r²SCAN+rVV10 by independent particles, moved to HSE06's gap, without excitons, local fields, phonons or spin–orbit coupling", "program": "dft", "known_error": "In our tests on 54 crystals with direct gaps over 1.2 eV, it missed the refractive index measured below the gap by 3% on average, while Abbe numbers were about a quarter too high, and absorption near the edge was often only half the measured."}, "notes": ["The onsets share the error of HSE06's gap. In our tests on 19 crystals other than halides to which it gave over 6 eV, HSE06 missed the measured gap, mostly an edge of absorption, by 0.65 eV on average, and was usually too narrow.", "The remaining notes are on the crystal's structure and ground state.", "The gap in r²SCAN+rVV10 is typically 20 to 30% too narrow, by our tests."], "structure": {"cell": {"a": 5.499, "b": 6.095, "c": 12.282, "alpha": 92.63, "beta": 93.39, "gamma": 93.92}, "sites": [["Na", "2i", 0.0096, 0.5886, 0.8117], ["Na", "2i", 0.3923, 0.4018, 0.3876], ["Zn", "1a", 0, 0, 0], ["C", "2i", 0.4593, 0.9422, 0.2091], ["P", "2i", 0.1478, 0.8958, 0.2518], ["P", "2i", 0.4992, 0.1976, 0.1377], ["O", "2i", 0.0083, 0.8189, 0.1422], ["O", "2i", 0.0797, 0.1125, 0.3033], ["O", "2i", 0.1396, 0.7027, 0.3279], ["O", "2i", 0.2587, 0.2351, 0.0741], ["O", "2i", 0.2808, 0.8484, 0.5482], ["O", "2i", 0.2929, 0.3106, 0.5603], ["O", "2i", 0.2876, 0.821, 0.9365], ["O", "2i", 0.4358, 0.6248, 0.7721], ["N", "2i", 0.484, 0.2466, 0.8623], ["H", "2i", 0.1471, 0.3243, 0.6014], ["H", "2i", 0.1391, 0.8436, 0.5933], ["H", "2i", 0.2199, 0.8061, 0.4732], ["H", "2i", 0.3066, 0.1511, 0.5516], ["H", "2i", 0.3027, 0.2249, 0.8806], ["H", "2i", 0.407, 0.7442, 0.0658], ["H", "2i", 0.41, 0.0444, 0.7202], ["H", "2i", 0.5045, 0.6048, 0.1778]], "relaxed_in": "r²SCAN+rVV10", "starting_structure": "a measured one from the Crystallography Open Database"}, "values": {"refractive_index_at_long_wavelengths": 1.59, "electronic_permittivity": 2.53, "refractive_index_at_589_nm": 1.6, "refractive_index_at_589_nm_by_polarisation": {"at 38° from a": 1.59, "nearly perpendicular to the ac plane": 1.6, "at 34° from c": 1.61}, "birefringence_at_long_wavelengths": 0.018, "birefringence_at_589_nm": 0.019, "abbe_number": 72, "onset_of_direct_absorption_at_1_per_μm_eV": 7.48, "onset_above_band_gap_eV": 0.83, "onset_of_direct_absorption_at_10_per_μm_eV": 8.14, "direct_absorption_at_589_nm_per_μm": 0, "efficiency_of_an_ideal_solar_cell_0.5_μm_thick_by_direct_absorption_percent": 0.0}, "ground_state": {"method": "r²SCAN+rVV10", "program": "dft", "energy_above_hull_meV_per_atom": 81, "magnetic_order": "none"}, "notes_on_the_results": {"notes": ["Every transition is moved up by 1.30 eV, which makes the least direct gap 6.75 eV, as in HSE06. The band gap in HSE06 is 6.65 eV, and without phonons nothing is absorbed between the two.", "The transition across r²SCAN+rVV10's least direct gap, at Γ, is forbidden or nearly so: its Kane energy 2|p|²/m is under 0.01 eV. The first transition at that point whose mean Kane energy is 1 eV or more lies 0.80 eV higher.", "Direct absorption that is under 1 per μm, but can still matter in a thick piece, begins at the least direct gap of 6.75 eV.", "Some polarisation reaches 1 per μm at 7.43 eV, and at 7.66 eV all of them do, a spread of 0.23 eV. The first polarisation lies at 27° from a and the last at 32° from b, 75° apart.", "Up to 14 eV, the mean ε₂, smoothed, has a peak of 2.6 at 13.2 eV."]}, "run_times": {"this_property": ["HSE06 single point with band energies (45 atoms, 18 k-points, bands at 7 k-points): 50 s on 16 vCPUs (AMD EPYC).", "r²SCAN+rVV10 single point with independent-particle optics, 2 runs (45 atoms, 40 k-points): 28 s (1 k-point for the optics, 71 empty bands) and 5.3 min (104 empty bands) on 16 vCPUs (AMD EPYC).", "Together these used 1.8 vCPU-hours."]}}